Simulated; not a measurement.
{"material": "amorphous SiO₂/largely crystalline HfO₂ with an oxide layer of 50% Lu and 50% Yb", "family": "dipole layers between amorphous silica and largely crystalline hafnia", "design": {"dopant": "Lu", "codopant": "Yb", "share": 50}, "added_cations_1e14_per_cm2": {"Lu": 3.63, "Yb": 3.63}, "method": "Learned potentials made this structure. NEP89 quenched the two films, and PET-MAD relaxed them, and then, with every mass set to 25 u, melted the middle of the stack at 5000 K, held it at 3200 K for 4.5 ps, cooled it to 1400 K in 9 ps and then to 100 K, and relaxed it. r²SCAN in VASP at 420 eV (PAW, Γ point, dipole correction) then relaxed it for up to 12 steps, towards 0.12 eV/Å. Atoms tagged 0 stayed where the potentials put them, and those tagged 2 moved as one body. A threshold shift is the vacuum step of a blank, which is the same stack with a layer of HfO₂, less this stack's. The learned potential is poor for open 4f shells, so it melted Lu in place of Yb, and only the DFT relaxation tells the two apart. There Yb is trivalent, with its 4f electrons held in the core, so their levels are left out of the gap. Our DFT code has no PAW file of Eu, Gd or Yb with 4f in the core, so VASP calculated these cells. The undoped ones are our DFT code's.", "check_against_measurements": "This method missed its check: for six elements, differences between mean shifts were 0.32 V off, where 0.25 was allowed and predicting no change gives 0.44. That supports a large change's direction, and not its size. The other quantities are unchecked. No measured shift was compared for Lu. No measured shift was compared for Yb.", "limits": "There is no silicon channel, gate metal or fixed charge, and the layer was put at the interface by hand. The potentials have no explicit long-range electrostatics. PET-MAD's energies favour large dipoles more than r²SCAN's do, so it probably exaggerates differences between layers. The slab's free faces can set its gap. The melt's height is fixed by an assumed volume for each oxide, which the added thickness mostly repeats.", "note": "This is one small glass. Its step scatters from glass to glass by 0.6 to 1.2 V, depending on the layer, so only the mean of many is a prediction. A state's shares are of its weight inside VASP's PAW spheres, and another division would give other shares.", "zero_of_the_shifts": "The blank only adds HfO₂ to HfO₂, which should shift nothing, yet its vacuum step lies 0.26 ± 0.05 V from that of the stack with no layer, for an unknown cause. So the zero of these shifts is unsure by about that much, and those from the blank were mostly more negative than the measured ones.", "threshold_shift_of_all_cells_V": {"mean": -0.288, "standard_error": 0.083, "cells": 128, "mean_from_the_stack_with_no_layer": -0.023}, "r2SCAN": {"vacuum_step_hafnia_less_silica_eV": 0.611, "slab_gap_eV": 2.419, "highest_filled_state_shares": {"O": 0.92, "Si": 0.0, "Hf": 0.07, "Lu": 0.0, "Yb": 0.0}, "lowest_empty_state_shares": {"O": 0.59, "Si": 0.4, "Hf": 0.0, "Lu": 0.0, "Yb": 0.0}, "threshold_shift_V": -2.17, "largest_force_left_eV_per_angstrom": 0.525, "dopants": {"Lu": {"effective_coordination_number": 5.22, "oxygen_bond_angstrom": 2.194, "share_of_its_oxygens_on_Si": 0.33, "share_of_its_oxygens_on_Hf": 0.61}, "Yb": {"effective_coordination_number": 4.67, "oxygen_bond_angstrom": 2.158, "share_of_its_oxygens_on_Si": 0.6, "share_of_its_oxygens_on_Hf": 0.33}}, "Si_O_Si_bridges": 41, "oxygens_on_one_Si": 13, "O_O_bonds": 0}, "structure_from_the_learned_potentials": {"cell_angstrom": [10.5, 10.5, 29.0], "elements": "O O Si O O O O Si Si O O Si O O O Si O O Si Si Si O O Si O O O Si O O Si Si O O O O O Si Si O O O Si Si O O Si O O Si O O O O O O O O O Si O Si Si O O O O Si Si O O Si O Hf O Hf O Hf Hf O O Hf Hf O O O O Hf O O O O O O O Hf O Hf O Hf O Hf O O Hf O O Hf O O O Hf O Hf O O O O O Hf O O O Hf O O O O Hf Hf O Hf Hf Hf O O O Hf O O O O O Hf O O O O Lu Yb O O Lu O O Yb O Lu Lu Yb O O O Yb", "tags": "01110100010100111001001000001100110001001010111011101010000110101111011111221112112122221122211211111212211122222222111112111212122112122221122211111111111111111111", "positions_angstrom": [[2.293, 9.936, 7.119], [7.176, 0.516, 10.444], [5.732, 6.301, 12.334], [9.771, 5.836, 14.567], [10.026, 10.475, 7.324], [10.04, 7.122, 12.163], [7.614, 9.796, 6.016], [3.198, 8.731, 6.525], [0.568, 2.601, 8.592], [3.918, 2.862, 13.592], [9.346, 1.275, 5.228], [3.518, 10.456, 11.464], [1.461, 1.271, 8.6], [9.196, 4.045, 5.359], [5.757, 2.167, 11.854], [6.992, 5.915, 9.583], [1.407, 7.149, 14.119], [6.15, 9.936, 8.171], [1.002, 10.329, 8.019], [8.762, 3.62, 10.42], [3.392, 6.002, 7.401], [3.493, 7.612, 7.678], [0.424, 6.545, 9.757], [0.441, 7.893, 5.725], [5.853, 1.203, 6.21], [0.282, 7.858, 7.366], [1.754, 5.787, 7.468], [6.083, 5.442, 6.667], [8.327, 6.79, 9.988], [4.61, 0.153, 10.258], [0.398, 6.431, 8.177], [9.341, 2.633, 6.148], [7.524, 4.351, 9.635], [3.788, 3.548, 10.865], [2.081, 8.043, 5.453], [0.166, 2.857, 7.05], [4.703, 9.292, 6.043], [3.123, 3.969, 9.536], [6.062, 10.117, 6.555], [10.09, 9.16, 5.143], [5.314, 4.723, 12.65], [6.029, 2.026, 8.67], [4.323, 6.404, 16.399], [9.2, 10.286, 5.919], [0.875, 9.506, 9.415], [1.61, 3.696, 9.273], [1.248, 9.928, 10.942], [9.614, 5.577, 7.581], [7.689, 0.631, 13.067], [4.715, 3.303, 12.276], [9.739, 2.723, 9.476], [6.267, 6.156, 8.11], [4.579, 7.276, 12.823], [4.55, 5.86, 6.2], [2.177, 0.829, 11.059], [10.116, 6.56, 5.213], [7.469, 5.895, 5.893], [5.995, 3.833, 6.67], [8.076, 2.392, 7.128], [5.957, 0.515, 9.394], [3.801, 0.043, 13.043], [9.087, 5.544, 6.004], [7.223, 1.43, 11.806], [3.85, 4.76, 8.371], [0.052, 9.912, 11.942], [9.637, 4.775, 11.129], [5.858, 6.256, 10.674], [9.673, 6.367, 10.823], [6.465, 2.39, 7.153], [8.272, 2.668, 11.604], [2.609, 9.014, 11.4], [10.311, 7.199, 13.783], [6.418, 4.524, 20.212], [8.279, 0.772, 19.796], [4.656, 0.482, 21.847], [8.148, 1.744, 23.426], [7.358, 3.906, 14.834], [1.312, 6.057, 19.788], [2.81, 3.407, 18.012], [6.394, 2.895, 23.855], [9.879, 4.601, 20.152], [6.387, 8.522, 18.312], [9.894, 4.329, 22.324], [1.158, 10.049, 18.115], [4.655, 5.732, 21.842], [9.9, 0.453, 23.8], [1.144, 0.487, 21.843], [4.65, 6.991, 23.423], [1.198, 4.854, 18.173], [4.981, 6.909, 17.807], [9.903, 8.145, 23.853], [8.151, 8.46, 22.04], [4.652, 8.458, 22.035], [1.106, 7.564, 17.27], [9.926, 1.914, 19.991], [4.648, 1.744, 23.426], [6.383, 9.716, 20.09], [4.631, 5.863, 19.677], [8.775, 1.069, 15.469], [7.338, 0.676, 16.665], [4.388, 9.625, 18.163], [1.145, 1.744, 23.425], [2.821, 10.009, 20.303], [1.144, 3.211, 22.033], [1.147, 6.995, 23.42], [3.299, 1.839, 19.244], [3.211, 2.6, 16.217], [9.939, 3.434, 18.449], [6.404, 0.454, 23.798], [4.647, 3.206, 22.031], [2.897, 5.702, 23.785], [9.9, 9.581, 22.327], [8.143, 5.737, 21.843], [2.896, 4.325, 22.321], [8.145, 3.21, 22.035], [1.139, 5.735, 21.84], [0.468, 1.718, 14.06], [1.104, 2.282, 18.226], [4.76, 4.259, 18.199], [8.174, 6.063, 19.67], [8.089, 7.407, 18.026], [2.898, 8.142, 23.851], [6.31, 1.71, 19.688], [4.573, 0.388, 19.746], [2.975, 7.076, 19.586], [6.398, 5.702, 23.799], [6.343, 7.037, 19.885], [6.398, 8.143, 23.857], [2.639, 9.026, 17.177], [6.403, 9.577, 22.329], [8.156, 0.486, 21.844], [1.219, 0.789, 19.682], [6.55, 3.321, 18.531], [6.396, 4.329, 22.326], [8.288, 2.107, 18.092], [9.895, 2.896, 23.853], [2.898, 0.452, 23.794], [8.149, 6.992, 23.427], [2.896, 2.893, 23.851], [2.904, 4.552, 20.158], [2.446, 9.971, 15.464], [1.15, 8.461, 22.029], [9.894, 5.703, 23.795], [2.901, 9.577, 22.326], [3.668, 7.747, 15.786], [6.008, 2.219, 16.762], [7.153, 6.489, 13.042], [3.135, 5.271, 16.402], [7.6, 5.958, 14.961], [9.578, 10.451, 13.715], [10.04, 7.094, 19.739], [8.091, 4.656, 18.207], [1.006, 5.759, 16.122], [5.524, 5.734, 15.556], [9.558, 8.456, 14.438], [3.144, 8.43, 13.776], [10.201, 3.924, 16.413], [9.93, 8.647, 18.325], [5.099, 3.603, 15.388], [2.488, 1.41, 14.551], [6.473, 9.422, 16.467], [9.923, 9.892, 20.164], [8.17, 10.046, 18.198], [9.347, 3.015, 14.794]]}, "structure_after_r2SCAN": {"cell_angstrom": [10.5, 10.5, 29.0], "elements": "O O Si O O O O Si Si O O Si O O O Si O O Si Si Si O O Si O O O Si O O Si Si O O O O O Si Si O O O Si Si O O Si O O Si O O O O O O O O O Si O Si Si O O O O Si Si O O Si O Hf O Hf O Hf Hf O O Hf Hf O O O O Hf O O O O O O O Hf O Hf O Hf O Hf O O Hf O O Hf O O O Hf O Hf O O O O O Hf O O O Hf O O O O Hf Hf O Hf Hf Hf O O O Hf O O O O O Hf O O O O Lu Yb O O Lu O O Yb O Lu Lu Yb O O O Yb", "tags": "01110100010100111001001000001100110001001010111011101010000110101111011111221112112122221122211211111212211122222222111112111212122112122221122211111111111111111111", "positions_angstrom": [[2.293, 9.936, 7.119], [7.195, 0.495, 10.404], [5.769, 6.316, 12.32], [9.792, 5.866, 14.479], [10.026, 10.475, 7.324], [10.016, 7.201, 12.112], [7.614, 9.796, 6.016], [3.198, 8.731, 6.525], [0.568, 2.601, 8.592], [3.947, 2.88, 13.54], [9.346, 1.275, 5.228], [3.517, 10.456, 11.406], [1.461, 1.271, 8.6], [9.196, 4.045, 5.359], [5.797, 2.142, 11.82], [7.004, 5.92, 9.58], [1.44, 7.143, 13.982], [6.15, 9.936, 8.171], [1.002, 10.329, 8.019], [8.768, 3.628, 10.446], [3.392, 6.002, 7.401], [3.493, 7.612, 7.678], [0.44, 6.504, 9.754], [0.441, 7.893, 5.725], [5.853, 1.203, 6.21], [0.282, 7.858, 7.366], [1.754, 5.787, 7.468], [6.083, 5.442, 6.667], [8.358, 6.786, 9.926], [4.602, 0.148, 10.202], [0.398, 6.431, 8.177], [9.341, 2.633, 6.148], [7.527, 4.348, 9.648], [3.822, 3.515, 10.847], [2.081, 8.043, 5.453], [0.166, 2.857, 7.05], [4.703, 9.292, 6.043], [3.143, 3.951, 9.539], [6.062, 10.117, 6.555], [10.09, 9.16, 5.143], [5.399, 4.716, 12.566], [6.029, 2.026, 8.67], [4.343, 6.411, 16.176], [9.2, 10.286, 5.919], [0.878, 9.478, 9.383], [1.638, 3.679, 9.242], [1.251, 9.93, 10.904], [9.614, 5.577, 7.581], [7.715, 0.516, 12.995], [4.777, 3.301, 12.244], [9.745, 2.763, 9.474], [6.267, 6.156, 8.11], [4.565, 7.259, 12.748], [4.55, 5.86, 6.2], [2.183, 0.831, 10.997], [10.116, 6.56, 5.213], [7.469, 5.895, 5.893], [5.995, 3.833, 6.67], [8.076, 2.392, 7.128], [5.961, 0.517, 9.386], [3.835, 0.06, 12.968], [9.087, 5.544, 6.004], [7.246, 1.378, 11.784], [3.85, 4.76, 8.371], [0.042, 9.933, 11.879], [9.612, 4.793, 11.182], [5.884, 6.304, 10.652], [9.672, 6.377, 10.816], [6.465, 2.39, 7.153], [8.304, 2.623, 11.603], [2.607, 9.016, 11.343], [10.335, 7.234, 13.725], [6.436, 4.488, 19.937], [8.311, 0.724, 19.535], [4.682, 0.445, 21.559], [8.174, 1.706, 23.138], [7.41, 3.93, 14.793], [1.337, 6.051, 19.521], [2.824, 3.372, 17.904], [6.42, 2.858, 23.567], [9.896, 4.558, 19.888], [6.415, 8.498, 18.05], [9.92, 4.292, 22.036], [1.15, 10.014, 17.857], [4.681, 5.694, 21.554], [9.927, 0.416, 23.512], [1.171, 0.45, 21.554], [4.676, 6.954, 23.135], [1.23, 4.814, 17.957], [5.016, 6.888, 17.582], [9.93, 8.107, 23.565], [8.177, 8.422, 21.752], [4.679, 8.421, 21.746], [1.155, 7.491, 17.125], [9.946, 1.858, 19.732], [4.675, 1.706, 23.138], [6.395, 9.669, 19.818], [4.689, 5.84, 19.418], [8.764, 1.153, 15.298], [7.324, 0.658, 16.45], [4.414, 9.593, 17.911], [1.172, 1.707, 23.137], [2.842, 9.95, 20.019], [1.171, 3.174, 21.745], [1.173, 6.957, 23.132], [3.31, 1.798, 19.068], [3.219, 2.583, 16.099], [9.964, 3.375, 18.217], [6.431, 0.416, 23.51], [4.674, 3.168, 21.743], [2.924, 5.665, 23.497], [9.927, 9.544, 22.038], [8.17, 5.7, 21.555], [2.923, 4.287, 22.033], [8.172, 3.173, 21.747], [1.166, 5.698, 21.552], [0.497, 1.689, 13.935], [1.134, 2.249, 18.028], [4.813, 4.218, 17.9], [8.206, 6.018, 19.397], [8.099, 7.347, 17.703], [2.924, 8.104, 23.563], [6.333, 1.655, 19.427], [4.6, 0.347, 19.492], [3.02, 7.029, 19.33], [6.425, 5.665, 23.511], [6.401, 7.002, 19.613], [6.424, 8.106, 23.568], [2.637, 9.006, 17.022], [6.43, 9.54, 22.041], [8.182, 0.449, 21.556], [1.233, 0.732, 19.435], [6.588, 3.272, 18.297], [6.423, 4.291, 22.038], [8.302, 2.073, 17.866], [9.922, 2.858, 23.565], [2.924, 0.415, 23.505], [8.176, 6.954, 23.139], [2.923, 2.856, 23.563], [2.952, 4.518, 19.869], [2.433, 9.947, 15.298], [1.176, 8.424, 21.741], [9.921, 5.666, 23.507], [2.927, 9.54, 22.038], [3.673, 7.762, 15.621], [5.996, 2.162, 16.573], [7.18, 6.544, 13.033], [3.183, 5.256, 16.143], [7.624, 5.951, 14.956], [9.641, 10.453, 13.708], [10.044, 7.05, 19.453], [8.12, 4.616, 17.94], [1.073, 5.713, 15.957], [5.538, 5.749, 15.335], [9.644, 8.495, 14.433], [3.146, 8.445, 13.664], [10.292, 3.88, 16.202], [9.929, 8.604, 18.055], [5.033, 3.623, 15.372], [2.493, 1.417, 14.452], [6.487, 9.403, 16.216], [9.937, 9.836, 19.889], [8.183, 9.999, 17.942], [9.385, 3.072, 14.573]]}, "run_times": ["melt and quench of 2 cells with the learned potential PET-MAD, 64 runs (164 atoms): 2,031 to 5,452 s each on 4 vCPUs (AMD EPYC, Intel Xeon).", "r²SCAN relaxation in VASP, 128 runs (164 atoms): 2,058 to 8,592 s each on 16 vCPUs (AMD EPYC, Intel Xeon).", "HSE06 single point in VASP, 4 runs (164 atoms): 1,301 to 2,022 s each on 16 vCPUs (AMD EPYC, Intel Xeon)."]}